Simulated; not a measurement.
{"reaction": "B(CH2SiMe3)Cl2 → BCl2 + CH2SiMe3", "what": "Loss of CH2SiMe3 from dichloro(trimethylsilylmethyl)borane as a radical, in the gas", "ligands": {"CH2SiMe3": "trimethylsilylmethyl"}, "about": "Each species is calculated as one uncharged molecule in vacuum, in its lowest form found, whatever its form in a real solid, liquid or vapour. Molecules are chosen to fill series, and some have never been made.", "series": ["Loss of CH2SiMe3 from M(CH2SiMe3)Cl2 as a radical, in the gas", "Loss of X from BCl2X as a radical, in the gas"], "method": {"program": "The DFT code, in Gaussian basis sets, with all electrons and scalar relativity (X2C).", "structures": "Shapes, conformers and spins were searched with the learned potential OrbMol-v2. The lowest few of each spin were then relaxed in PBE0-D3(BJ), which also gave the harmonic vibrations. That used x2c-TZVPPall on C and H, and the energies' basis on other atoms.", "energies": "Single points on those structures, each with a search for lower electronic states, in x2c-TZVPPall (quadruple zeta from K on) with added diffuse functions, and with no counterpoise correction. Open shells are unrestricted, and so is a singlet where that lowers it. Each species has the spin that is lowest in ωB97M-V, which is the main method. ωB97M(2) is a double hybrid.", "CCSD(T)": "On restricted Hartree–Fock orbitals, in x2c-TZVPPall, plus MP2's change on going to x2c-QZVPPall with added diffuse functions. Hf to Hg instead have cc-pwCVTZ-PP and cc-pwCVQZ-PP, with core potentials. The valence is correlated, with any shells just under it, and the rest is frozen. It isn't extrapolated to a complete basis.", "thermal_terms": "An ideal gas at 1 bar, of rigid rotors with PBE0-D3(BJ)'s unscaled harmonic vibrations. The entropy of modes under about 100 cm⁻¹ is damped by Grimme's formula. Only one conformer counts, so entropies and free energies of floppy molecules are rough. All the methods share these terms, and the spin–orbit shift.", "charges_and_bond_orders": "Intrinsic charges and spin populations come from the DFT code's own form of intrinsic atomic orbitals, and bond orders are Wiberg–Mayer indices in similar orbitals.", "spin_orbit_coupling": "Only degenerate radicals' first-order lowering is counted, from their PBE0 orbitals, or for a free atom from the DFT code's built-in PBE atom."}, "check_against_measurements": "This reaction counts as unchecked, as the check had too few cases like it. On 36 measured main-group bond enthalpies (nearly all to H, halogens or alkyls, and none of them to Ga or In), ωB97M-V is off by a mean of 10 kJ/mol (3.1%), and passes the marks that were set beforehand.", "check_of_the_search": "Of 139 random reactions that were searched again, with 2.5 times the effort and other random starts, 0 of 263 species and 2 of 32 saddles came out over 4 kJ/mol lower. The largest fall in a barrier was 41 kJ/mol (13%). The reaction enthalpies moved by a mean of 0.1 kJ/mol (0.04%). That leaves out 1 whose repeat hadn't ended.", "products_less_reactants": {"enthalpy_at_298_K_kJ_per_mol": {"ωB97M-V": 462.8, "PBE0-D3(BJ)": 443.3, "r²SCAN-D4": 420.0, "ωB97M(2)": 460.4, "CCSD(T)": 449.5}, "agreement": "The 5 values agree on its sign. They span 43 kJ/mol, or 9% of ωB97M-V's.", "its_parts_kJ_per_mol": {"ωB97M-V electronic energy": 478.0, "spin–orbit shift": 0.0, "PBE0-D3(BJ) zero-point energy": -19.0, "heating to 298 K": 3.8}, "PBE0-D3(BJ)_entropy_at_298_K_J_per_mol_K": 201, "ωB97M-V_Gibbs_energy_at_1_bar_kJ_per_mol": {"298 K": 403, "500 K": 361, "700 K": 319}, "D3(BJ)_dispersion's_part_of_PBE0's_value_kJ_per_mol": 15.4}, "the_broken_bond_in_PBE0-D3(BJ)": {"ligand": "CH2SiMe3", "distances_Å": {"B–C": 1.528}, "bond_order": 1.1, "relaxed_force_constant_N_per_m": 410, "ligand's_intrinsic_charge_e": -0.04, "ligand's_Bader_charge_e": -0.6, "electronic_energy_to_part_the_unrelaxed_fragments_kJ_per_mol": 513, "their_relaxation_afterwards_kJ_per_mol": {"the rest": -8, "the ligand": -48}}, "ceilings_on_the_rate": {"method": "A rough ceiling, as no path was searched: the equilibrium constant, times the rate at which the two products would rejoin if every collision of hard spheres 5 Å across did so, and at most kT/h. A barrier to rejoining, a change of spin or the need to line up makes the real rate lower, perhaps by powers of ten. It's the forward rate alone, in the high-pressure limit, so a small molecule at a reactor's pressure can be far slower, and a surface far faster. The rates aren't checked against measurements, and an error of 10 kJ/mol changes one 8-fold at 300 °C. The methods share their entropies, whose error can be tenfold too, and isn't in the spread.", "200 °C": {"log10_of_the_rate_per_s": {"ωB97M-V": -30.7, "PBE0-D3(BJ)": -28.5, "r²SCAN-D4": -25.9, "ωB97M(2)": -30.4, "CCSD(T)": -29.2}, "spread_across_methods_in_powers_of_ten": 4.7, "in_ωB97M-V": {"set_by": "the products' parting", "ΔH_kJ_per_mol": 463, "log10_of_the_prefactor_of_exp(−ΔH/RT)_per_s": 20.4}}, "300 °C": {"log10_of_the_rate_per_s": {"ωB97M-V": -21.7, "PBE0-D3(BJ)": -20.0, "r²SCAN-D4": -17.8, "ωB97M(2)": -21.5, "CCSD(T)": -20.5}, "spread_across_methods_in_powers_of_ten": 3.9, "in_ωB97M-V": {"set_by": "the products' parting", "ΔH_kJ_per_mol": 462, "log10_of_the_prefactor_of_exp(−ΔH/RT)_per_s": 20.4}}, "400 °C": {"log10_of_the_rate_per_s": {"ωB97M-V": -15.5, "PBE0-D3(BJ)": -14.0, "r²SCAN-D4": -12.1, "ωB97M(2)": -15.3, "CCSD(T)": -14.4}, "spread_across_methods_in_powers_of_ten": 3.3, "in_ωB97M-V": {"set_by": "the products' parting", "ΔH_kJ_per_mol": 461, "log10_of_the_prefactor_of_exp(−ΔH/RT)_per_s": 20.3}}}, "species": [{"species": "B(CH2SiMe3)Cl2", "name": "dichloro(trimethylsilylmethyl)borane", "formula": "C4H11BCl2Si", "spin": "singlet", "starts_relaxed": {"by the learned potential": 32, "by DFT, until clearly higher": 2}, "in_PBE0-D3(BJ)": {"bonds_to_the_centre": [{"ligand": "CH2SiMe3", "count": 1, "distances_Å": {"B–C": 1.528}, "bond_order": 1.1, "relaxed_force_constant_N_per_m": 410, "ligand's_intrinsic_charge_e": -0.04}, {"ligand": "Cl", "count": 2, "distances_Å": {"B–Cl": 1.759}, "bond_order": 1.18, "relaxed_force_constant_N_per_m": 326, "ligand's_intrinsic_charge_e": -0.09}], "angles_degrees": {"C–B–Cl": [122], "Cl–B–Cl": [117]}, "centre's_charge_e": {"intrinsic": 0.22, "Bader": 2.04}, "dipole_moment_D": 2.26, "highest_filled_level_eV": -8.43, "orbital_gap_eV": 7.38, "zero_point_energy_kJ_per_mol": 381.1, "entropy_at_298_K_J_per_mol_K": 457, "strongest_harmonic_infrared_bands_[cm⁻¹,km/mol]": [[866, 186], [908, 316], [1090, 94], [1158, 350], [1277, 77]], "atoms_Å": "B 0.000 0.000 0.000; C 2.940 -1.432 1.328; Si 1.735 -0.344 2.255; C 0.504 -1.391 3.195; C 2.658 0.777 3.435; C 0.813 0.789 1.026; H 3.639 -0.836 0.737; H 3.522 -2.035 2.028; H 2.425 -2.112 0.646; H -0.237 -0.771 3.704; H 1.016 -1.991 3.951; H -0.033 -2.073 2.533; H 3.214 0.190 4.170; H 3.373 1.408 2.902; H 1.972 1.430 3.978; H 0.176 1.427 1.644; H 1.591 1.392 0.551; Cl -1.665 -0.473 0.312; Cl 0.708 -0.537 -1.518"}}, {"species": "BCl2", "name": "boron dichloride", "formula": "BCl2", "spin": "doublet", "⟨S²⟩_in_ωB97M-V": 0.752, "starts_relaxed": {"by the learned potential": 8, "by DFT, until clearly higher": 3}, "in_PBE0-D3(BJ)": {"bonds_to_the_centre": [{"ligand": "Cl", "count": 2, "distances_Å": {"B–Cl": 1.719}, "bond_order": 1.35, "relaxed_force_constant_N_per_m": 373, "ligand's_intrinsic_charge_e": -0.01}], "angles_degrees": {"Cl–B–Cl": [125]}, "centre's_charge_e": {"intrinsic": 0.02, "Bader": 1.42}, "centre's_intrinsic_spin_population": 0.88, "dipole_moment_D": 0.28, "highest_filled_level_eV": -6.45, "orbital_gap_eV": 4.4, "zero_point_energy_kJ_per_mol": 11.9, "entropy_at_298_K_J_per_mol_K": 270, "strongest_harmonic_infrared_bands_[cm⁻¹,km/mol]": [[282, 1], [703, 19], [1008, 388]], "atoms_Å": "B 0.000 0.000 0.000; Cl -1.614 -0.338 0.486; Cl 0.955 -0.980 -1.041"}}, {"species": "CH2SiMe3", "name": "trimethylsilylmethyl radical", "formula": "C4H11Si", "smiles": "[CH2][Si](C)(C)C", "spin": "doublet", "⟨S²⟩_in_ωB97M-V": 0.753}], "run_times": ["search over shapes, conformers and spins, with the learned potential OrbMol-v2, 3 runs (3 to 19 atoms): 9 to 93 s each on 4 vCPUs (AMD EPYC, Intel Xeon).", "PBE0-D3(BJ) relaxations and vibrations, in the DFT code (19 atoms): 194 s on 8 vCPUs (AMD EPYC).", "single points in four functionals, with PBE0's charges and bond orders, in the DFT code (19 atoms): 113 s on 8 vCPUs (AMD EPYC).", "PBE0-D3(BJ) relaxations and vibrations, in the DFT code, 2 runs (3 to 16 atoms): 58 to 125 s each on 4 vCPUs (AMD EPYC, Intel Xeon).", "single points in four functionals, with PBE0's charges and bond orders, in the DFT code, 2 runs (3 to 16 atoms): 13 to 114 s each on 4 vCPUs (AMD EPYC).", "CCSD(T) in a triple-zeta basis, and MP2 in a quadruple-zeta one, in the DFT code, 2 runs (16 to 19 atoms): 222 to 440 s each on 16 vCPUs (AMD EPYC).", "CCSD(T) in a triple-zeta basis, and MP2 in a quadruple-zeta one, in the DFT code (3 atoms): 8 s on 4 vCPUs (AMD EPYC).", "PBE0-D3(BJ) single points of the two unrelaxed fragments, in the DFT code (3 atoms): 7 s on 4 vCPUs (AMD EPYC)."]}